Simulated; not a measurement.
{"formula": "Sr2GaBr", "space_group": "P2_1/m", "property": "plasma frequency and Fermi velocity", "method": {"name": "r²SCAN+rVV10", "program": "The DFT code and BoltzTraP2 26.3.1", "known_error": "In our tests on 28 metals, its plasma frequencies missed the measured ones by 13% in the median and were mostly too high, most of all in the magnets Fe and FeSn, at 1.7 and 2.6 times the measured."}, "notes": ["BoltzTraP2 interpolated the bands from 608 irreducible k-points. The sums over the Fermi surface are at 300 K, without spin–orbit coupling. The plasma frequency is Drude's, unscreened. All electrons are taken to have one mean free path λ, which isn't calculated. Correlations that make electrons heavier are left out."], "caution": "Some of these results are doubtful; see the notes after them.", "structure": {"cell": {"a": 6.324, "b": 4.451, "c": 9.137, "beta": 101.77}, "sites": [["Sr", "2e", 0.1705, 0.25, 0.1503], ["Sr", "2e", 0.312, 0.25, 0.6997], ["Ga", "2e", 0.6281, 0.25, 0.042], ["Br", "2e", 0.7753, 0.25, 0.5792]], "relaxed_in": "r²SCAN+rVV10", "starting_structure": "a calculated one from the Alexandria database"}, "values": {"plasma_frequency_eV": 0.48, "rms_fermi_velocity_1e5_m_per_s": 1.59, "resistivity_times_mean_free_path_1e-16_ohm_m2": 381, "lowest_plasma_frequency_eV": 0.38, "highest_plasma_frequency_eV": 0.55, "resistivity_times_mean_free_path_along_best_axis_1e-16_ohm_m2": 321, "resistivity_times_mean_free_path_along_worst_axis_1e-16_ohm_m2": 567}, "ground_state": {"method": "r²SCAN+rVV10", "program": "dft", "energy_above_hull_meV_per_atom": 1, "magnetic_order": "none"}, "notes_on_the_results": {"notes": ["The plasma frequency is 0.55 eV along b, 0.50 along c and 0.38 normal to the bc plane, with a root mean square of 0.48. On their own k-mesh, these sums have 0.11 states per eV and atom at the Fermi level.", "The resistivity times λ is 321 × 10⁻¹⁶ Ω m² along b, 335 along c and 567 normal to the bc plane, with a harmonic mean of 381.", "In this method it has few carriers, whose number rests on a slight overlap of the bands, so these figures are only rough.", "The remaining notes are on the crystal's structure and ground state.", "The ground state's bands, in r²SCAN+rVV10, touch or overlap only slightly, and that functional can close a real gap."]}, "run_times": {"this_property": ["r²SCAN+rVV10 single point with band energies, 5 runs (8 atoms, 200 k-points): from 5 s (bands at 91 k-points) to 18 s (bands at 608 k-points) on 16 vCPUs, summing to 52 s.", "BoltzTraP2, band interpolation and Boltzmann transport, 3 runs (8 atoms, 4 bands): from 2 s (91 irreducible k-points) to 3 s (608 irreducible k-points) on 4 vCPUs (AMD EPYC), summing to 7 s.", "Together these used 14 vCPU-minutes."]}}